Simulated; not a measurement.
{"material": "amorphous Ge₁₅S₄₀Te₂₉Se₁₆", "nominal_atomic_percent": {"Ge": 15.0, "S": 40.0, "Se": 16.0, "Te": 29.0}, "how_its_cells_were_made": "A learned potential (a NEP) cooled 6 melts of about 100 atoms (starting temperature 1200 K) at 0.7 K/ps, under 0.3 GPa, and another, PET-MAD, annealed them. VASP, in r²SCAN+rVV10 without spin, then relaxed each glass's atoms and volume at 0 K. The melts were cooled under a load, which was chosen to bring six trial glasses near their measured densities. So fast a quench leaves more disorder than a real glass has, and the composition may really crystallise or unmix.", "cells": 6, "density": {"method": "The volume that VASP's r²SCAN+rVV10 gave after the learned potential's quench.", "known_error": "It was about 4% under the measured density in 32 chalcogenide glasses and films.", "g_per_cm3": 4.03}, "thermal_conductivity": {"method": "Calculated by the harmonic theory of Allen and Feldman, in r²SCAN+rVV10 without spin, by our plane-wave PAW DFT code. That relaxed each cell's atoms again at its volume, to 0.003 eV/Å, and found its force constants by perturbation theory, at 300 eV and Γ. They were interpolated to 4×4×4 wavevectors, with the long-ranged forces of the Born charges. Those forces are left out in cells 1 and 4, where the filled and empty levels at that k-point, which may be a defect's, lie within 0.5 eV, and the levels there are smeared by 0.05 eV. A mode's diffusivity sums its couplings to the others by the heat flux, and we gave that sum's delta function a Gaussian's standard deviation of 0.44 meV, which is four spacings of the lower half of the modes. The modes have Bose–Einstein statistics, and the structure is frozen at every temperature. Anharmonicity, the long free paths of sound waves, any electrons' heat and a film's interfaces are left out.", "known_error": "It usually reads low, and it failed its check on changes. For about 35 chalcogenide glasses and films at room temperature, it gave a median of about 0.75 of the measured value, and 0.6 to 1.15 for eight in ten. Most bulk selenides read about 0.7, as did Ge₂Sb₂Te₅, the best-measured film, while one laboratory's films and two Te-rich glasses mostly read high. It followed the changes among bulk Ge–Ga–Se glasses, but among like tellurides it did worse than assuming none. Other temperatures are unchecked, and many such glasses soften or crystallise below 600 K.", "numerical_tests": "In tests on about ten chalcogenide cells, another k-point moved the value at 300 K by up to 4%, and the recommended 500 eV by about 1% at most. Leaving out the Born charges' forces lowered it by 2 to 6%. VASP's force constants, with our own sum, gave 7% more in one cell. Twice the atoms moved GeSe₂'s by −1 ± 3%.", "cautions": ["Some of these results are doubtful; see the notes after them."], "at_300_k_w_per_m_k": 0.139, "its_standard_error_over_the_cells": 0.003, "by_cell_at_300_k_w_per_m_k": {"1": 0.134, "2": 0.138, "3": 0.129, "4": 0.137, "5": 0.149, "6": 0.146}, "thermal_diffusivity_at_300_k_mm2_per_s": 0.11, "by_temperature_w_per_m_k": {"100 K": 0.125, "150 K": 0.132, "200 K": 0.136, "250 K": 0.138, "300 K": 0.139, "400 K": 0.14, "500 K": 0.14, "600 K": 0.141}, "notes_on_the_results": {"cautions": ["In cells 1 and 5, some interpolated modes away from Γ are imaginary, and are left out."]}}, "minimum_thermal_conductivity": {"method": "Cahill and Pohl's formula, for comparison, with the speeds of sound from Voigt's averages of VASP's r²SCAN+rVV10 elastic constants. For those a learned potential proposed how the ions follow a strain.", "known_error": "It reads high. For about 35 chalcogenides, the value at 300 K was a median 1.3 times the measured one, and 1.1 to 2.1 for eight in ten. Such cells' Young's moduli average about 14% under the measured ones, so the speeds are probably a little low.", "longitudinal_and_transverse_speeds_km_per_s": [2.32, 1.26], "at_300_k_w_per_m_k": 0.27, "at_high_temperature_w_per_m_k": 0.28}, "thermodynamics": {"method": "Our harmonic sums over the same r²SCAN+rVV10 modes of our DFT code, at constant volume.", "known_error": "They weren't checked against measurements. They leave out anharmonicity, expansion, the glass transition and the configurational entropy.", "heat_capacity_j_per_g_k": {"100 K": 0.218, "150 K": 0.263, "200 K": 0.289, "250 K": 0.305, "300 K": 0.314, "400 K": 0.325, "500 K": 0.33, "600 K": 0.333}, "vibrational_entropy_at_300_k_j_per_k_and_mole_of_atoms": 39.2, "zero_point_energy_mev_per_atom": 31.6}, "vibrations": {"method": "Our sums over the same harmonic r²SCAN+rVV10 modes and Allen–Feldman diffusivities of our DFT code, with the cells pooled. A participation ratio is 1 where all atoms share a mode's energy equally.", "known_error": "They weren't checked against measurements. In four cells of various glasses, VASP's wavenumbers agreed within about 5 cm⁻¹ (root mean square). So small a cell describes the lowest band poorly, and overstates a localised mode's participation ratio.", "columns": ["per cent of the modes", "their mean diffusivity in mm²/s", "per cent of the conductivity at 300 K", "their mean participation ratio at Γ", "per cent of the infrared intensity at Γ, by the Born charges of cells 2, 3, 5 and 6"], "by_wavenumber_per_cm": {"0 to 50": [16.6, 0.289, 47.2, 0.34, 2.0], "50 to 100": [22.6, 0.15, 33.2, 0.36, 6.3], "100 to 150": [15.5, 0.075, 11.2, 0.28, 8.8], "150 to 200": [12.7, 0.036, 4.2, 0.16, 9.3], "200 to 250": [6.1, 0.012, 0.6, 0.06, 5.5], "250 to 300": [4.8, 0.01, 0.4, 0.05, 10.4], "300 to 350": [7.7, 0.017, 1.0, 0.07, 18.3], "350 to 400": [9.5, 0.025, 1.8, 0.11, 30.6], "400 to 450": [3.2, 0.011, 0.2, 0.07, 8.0], "450 to 500": [1.1, 0.0, 0.0, 0.02, 0.7], "500 to 550": [0.2, 0.0, 0.0, 0.02, 0.1]}}, "dielectric_response": {"method": "Perturbation theory in r²SCAN+rVV10 by our DFT code, on one shifted k-point, with the ions' part from the harmonic modes at Γ. One soft mode can dominate that part in a cell, so these are medians over cells 2, 3, 5 and 6.", "known_error": "These weren't checked against measurements, and defect levels in a quenched cell's gap can inflate them. In 99 chalcogenide cells the electronic constant was a median 6% above that of a method in VASP, and the static one 9%. In cells 2, 3, 5 and 6, the program warned that the k-points may be too few for this response.", "electronic_dielectric_constant": 8.42, "static_dielectric_constant": 14.9, "mean_born_charges_e": {"Ge": 2.78, "S": -1.28, "Se": -0.77, "Te": 0.8}}, "run_times": ["r²SCAN+rVV10 relaxation, perturbation theory and Allen–Feldman sums in our DFT code, 2 runs (100 atoms): 817 to 856 s each on 16 vCPUs (AMD EPYC).", "r²SCAN+rVV10 relaxation, perturbation theory with a field and Allen–Feldman sums in our DFT code, 4 runs (100 atoms): 860 to 906 s each on 16 vCPUs (AMD EPYC)."]}